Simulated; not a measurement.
{"material": "amorphous Ge₄₄Sb₂₅Te₁₈Se₁₃", "family": "selector and phase-change alloys", "design": {"base": "Ge", "second": "Te", "second_percent": 18, "third": "Se", "third_percent": 13, "fourth": "Sb", "fourth_percent": 25}, "nominal_atomic_percent": {"Ge": 44.0, "Sb": 25.0, "Se": 13.0, "Te": 18.0}, "method": "One cell of this glass, which learned potentials quenched from the melt and DFT then relaxed. One cell's values scatter about the glass's. The melts were cooled under a load, which was chosen to bring six trial glasses near their measured densities. So fast a quench leaves more disorder than a real glass has, and the composition may really crystallise or unmix. VASP then calculated the cells in r²SCAN+rVV10 at one k-point, without spin. A cell counts as relaxed if no force is over 0.15 eV/Å. A learned potential proposes how the ions follow a strain or a field, and directions in which it slides are pinned. That can leave one cell's modulus a fifth too high. The moduli are Voigt's averages, an upper bound. Neighbours are counted within 0.4 Å of the sum of their covalent radii but not across four-membered rings, and their means are over the atoms. The mean bond length averages each kind of bond's median. The formation energy is from the elements' crystals and molecules, whose runs had their own cutoff and k-meshes, with no correction. The electrons' responses are plain r²SCAN's. The spectrum is of independent electrons on a finer mesh, with the empty bands raised by HSE06's shift. Tauc's line is fitted where α is 100,000 to 400,000 per cm. The index is at 1550 nm, from that spectrum alone. The index leaves out the defects' absorption, below the Tauc gap or under 0.25 eV in r²SCAN. A nearly gapless cell's index can be a fifth from the others'.", "check_against_measurements": {"summary": "Against measurements on chalcogenide films and glasses, this method's mean error, and its root-mean-square error in a change, were: density 3% low and 4% (32 cases, and 1 with no value); Young's modulus 14% low and 20% (32 cases); index 7% high and 11% (18 cases); dielectric constant κ 4% high and 24% (8 cases, and 2 with no value); Tauc gap 22% low and 29% (27 cases). Over amorphous materials of all sorts, they were 1% high and 2% for 50 bond lengths, and 1% high and 13% for 53 coordination numbers. Between like materials the Tauc gap did no better than predicting no change. There were too few cases to judge dielectric constant κ. No formation energy or thermal conductivity was compared.", "properties": {"density": {"bar": "met", "least_change_taken_as_resolved": "10%"}, "Young's modulus": {"bar": "missed, with an error in a change of 20%, against a bar of 13% and 44% for predicting no change", "least_change_taken_as_resolved": "22%"}, "refractive index": {"bar": "missed, with an error in a change of 11%, against a bar of 3.5% and 22% for predicting no change", "least_change_taken_as_resolved": "13%"}, "mean bond length": {"bar": "missed, with an error in a change of 2.7% among films, against a bar of 2% and 22% for predicting no change", "least_change_taken_as_resolved": "4%"}, "mean coordination number": {"bar": "missed, with an error in a change of 13% (15% among films), against a bar of 10% and 69% for predicting no change", "least_change_taken_as_resolved": "17%"}}, "failed": {"Tauc gap, between like materials": "an error in a change of 29%, against a bar of 9% and 24% for predicting no change"}}, "atoms_in_the_cell": {"Ge": 45, "Sb": 26, "Se": 13, "Te": 18}, "density_g_per_cm3": 5.502, "youngs_modulus_gpa": 35.741, "mean_coordination": 3.255, "mean_bond_length_angstrom": 2.639, "formation_energy_ev_per_atom": 0.055, "refractive_index": 5.024, "bulk_modulus_gpa": 26.895, "shear_modulus_gpa": 13.978, "hse06_gap_between_levels_at_gamma_ev": 0.54, "failures": ["It gave no response to a field. Its gap in r²SCAN is under 0.25 eV, which is too narrow for a finite field."], "structure_from_the_learned_potential": {"cubic_cell_side_angstrom": 14.244, "positions_angstrom": {"Ge": [[12.051, 14.179, 5.669], [6.515, 13.355, 0.725], [7.278, 10.632, 4.503], [9.359, 12.649, 12.263], [10.018, 0.972, 8.821], [12.052, 8.799, 8.243], [8.484, 4.873, 13.284], [0.45, 12.753, 12.115], [8.924, 5.702, 7.146], [7.948, 9.903, 0.451], [4.079, 13.905, 8.315], [5.022, 6.679, 8.454], [12.265, 9.9, 6.044], [11.532, 10.911, 9.482], [11.473, 3.615, 5.396], [8.701, 12.243, 0.375], [9.655, 11.353, 4.051], [3.98, 1.986, 9.05], [6.772, 6.755, 6.578], [11.844, 9.582, 0.1], [4.931, 1.726, 5.237], [9.55, 6.707, 2.256], [12.419, 0.966, 7.844], [3.845, 9.994, 7.189], [9.755, 8.26, 0.283], [10.374, 12.76, 2.118], [3.521, 5.115, 4.338], [10.985, 12.002, 6.048], [7.823, 1.044, 10.569], [10.452, 1.49, 4.749], [2.235, 0.083, 11.438], [4.665, 7.971, 14.122], [12.829, 13.684, 13.41], [10.146, 3.276, 9.854], [0.391, 0.084, 8.355], [10.429, 6.954, 8.693], [12.386, 11.921, 0.863], [5.999, 5.721, 4.44], [6.608, 9.386, 2.476], [1.26, 4.337, 1.373], [5.275, 11.463, 5.787], [1.364, 10.19, 7.966], [0.881, 10.588, 13.175], [7.067, 6.962, 2.593], [12.835, 1.608, 2.429]], "Sb": [[10.801, 8.801, 4.024], [1.003, 2.678, 5.667], [4.096, 9.922, 1.825], [0.673, 11.117, 1.625], [0.051, 1.404, 0.256], [9.686, 2.268, 12.248], [2.155, 3.782, 12.972], [11.246, 0.016, 11.358], [2.32, 7.392, 13.003], [13.515, 3.423, 12.599], [3.821, 12.498, 3.856], [2.221, 5.085, 6.703], [4.459, 11.896, 13.919], [1.499, 8.596, 4.208], [10.162, 1.255, 2.128], [3.861, 1.397, 13.088], [12.014, 5.137, 9.851], [7.878, 3.754, 8.6], [0.261, 7.761, 8.553], [8.612, 8.072, 10.372], [6.21, 5.83, 0.373], [14.09, 11.989, 9.574], [5.277, 3.237, 1.476], [1.404, 2.063, 9.811], [5.56, 2.59, 11.089], [12.998, 3.571, 7.556]], "Se": [[3.547, 12.67, 10.268], [2.698, 9.718, 11.896], [9.873, 6.926, 12.472], [7.248, 13.059, 11.298], [3.08, 2.713, 3.754], [3.702, 8.161, 5.611], [10.306, 10.542, 11.568], [9.724, 4.553, 1.116], [0.338, 10.67, 5.744], [9.847, 12.026, 8.158], [10.024, 5.432, 5.028], [4.563, 3.384, 7.178], [2.5, 6.286, 2.471]], "Te": [[13.351, 8.884, 12.338], [7.179, 1.6, 0.138], [6.357, 9.433, 12.663], [8.581, 1.381, 6.5], [6.887, 3.29, 3.916], [13.482, 3.967, 3.644], [2.375, 13.441, 0.974], [8.317, 8.867, 6.151], [6.816, 5.849, 10.356], [2.828, 5.588, 10.907], [5.217, 9.212, 9.233], [14.122, 6.789, 5.866], [13.103, 8.496, 2.212], [6.35, 12.998, 7.555], [6.316, 13.654, 3.314], [2.242, 13.733, 6.453], [13.945, 13.969, 3.896], [13.413, 5.524, 0.171]]}}, "structure_relaxed_by_dft": {"cubic_cell_side_angstrom": 14.334, "positions_angstrom": {"Ge": [[12.191, 14.104, 5.704], [6.577, 13.566, 0.759], [7.471, 10.684, 4.551], [9.248, 12.669, 12.335], [10.186, 0.722, 8.824], [12.117, 8.909, 8.39], [8.646, 4.834, 13.652], [0.335, 12.845, 11.944], [8.963, 5.699, 7.222], [7.916, 10.022, 0.445], [4.184, 14.16, 8.35], [5.035, 6.728, 8.595], [12.598, 9.738, 6.075], [11.456, 10.992, 9.677], [11.443, 3.537, 5.391], [8.706, 12.339, 0.376], [9.88, 11.205, 4.046], [4.074, 2.145, 9.118], [6.77, 6.723, 6.666], [11.933, 9.581, 0.205], [4.895, 1.813, 5.246], [9.427, 7.002, 2.227], [12.58, 0.854, 7.869], [4.0, 10.093, 7.302], [9.755, 8.42, 0.235], [10.457, 12.726, 2.124], [3.547, 5.206, 4.302], [11.25, 11.849, 6.061], [7.752, 1.083, 10.552], [10.515, 1.32, 4.825], [2.12, 0.166, 11.383], [4.684, 8.109, 14.293], [12.865, 13.698, 13.383], [10.282, 3.118, 9.834], [0.548, 0.139, 8.374], [10.545, 6.966, 8.721], [12.443, 11.967, 0.781], [6.04, 5.751, 4.459], [6.658, 9.497, 2.531], [1.246, 4.473, 1.48], [5.44, 11.545, 5.826], [1.577, 10.287, 8.343], [0.794, 10.706, 13.07], [6.966, 7.045, 2.58], [12.825, 1.576, 2.379]], "Sb": [[10.783, 8.543, 4.106], [0.94, 2.809, 5.615], [4.161, 10.198, 2.006], [0.667, 11.172, 1.449], [14.295, 1.312, 0.211], [9.651, 2.234, 12.295], [2.238, 3.815, 13.177], [11.15, 14.284, 11.447], [2.365, 7.497, 13.107], [13.734, 3.429, 12.647], [4.052, 12.674, 3.842], [2.276, 5.163, 6.687], [4.566, 12.042, 14.052], [1.592, 8.899, 4.436], [10.167, 1.114, 2.189], [3.788, 1.342, 13.114], [12.093, 5.038, 9.815], [8.005, 3.662, 8.626], [0.252, 7.842, 8.713], [8.652, 7.961, 10.441], [6.212, 5.86, 0.333], [14.043, 12.103, 9.455], [5.244, 3.311, 1.461], [1.469, 2.259, 9.775], [5.588, 2.653, 11.272], [13.033, 3.487, 7.506]], "Se": [[3.511, 12.872, 10.225], [2.669, 9.805, 11.905], [9.887, 6.913, 12.64], [7.111, 13.248, 11.495], [3.091, 2.838, 3.689], [3.845, 8.303, 5.605], [9.958, 10.509, 11.61], [9.961, 4.805, 1.381], [0.611, 10.827, 6.077], [9.89, 12.042, 8.039], [9.864, 5.264, 5.044], [4.68, 3.506, 7.193], [2.434, 6.428, 2.532]], "Te": [[13.275, 9.0, 12.376], [7.187, 1.718, 0.044], [6.403, 9.449, 12.728], [8.585, 1.258, 6.515], [6.925, 3.33, 3.835], [13.404, 3.978, 3.557], [2.311, 13.481, 0.871], [8.316, 8.84, 6.252], [6.857, 5.737, 10.442], [2.755, 5.596, 11.022], [5.515, 9.265, 9.277], [14.325, 6.976, 5.997], [13.125, 8.461, 2.309], [6.43, 13.057, 7.719], [6.58, 13.802, 3.381], [2.388, 14.044, 6.425], [14.041, 14.092, 3.851], [13.552, 5.592, 0.082]]}}, "run_times": ["melt and quench on a learned NEP in LAMMPS, and an anneal on PET-MAD-S 1.6, 6 runs (98 to 102 atoms): 977 to 1,132 s each on 4 vCPUs (AMD EPYC).", "r²SCAN+rVV10 relaxation in VASP, 6 runs (98 to 102 atoms): 616 to 1,144 s each on 16 vCPUs (AMD EPYC).", "r²SCAN response to a field in VASP, 3 runs (98 to 102 atoms): 2,764 to 6,474 s each on 16 vCPUs (AMD EPYC).", "r²SCAN+rVV10 force constants in VASP, 3 runs (98 to 102 atoms): 545 to 616 s each on 16 vCPUs (AMD EPYC).", "r²SCAN+rVV10 elastic constants in VASP, 6 runs (98 to 102 atoms): 900 to 1,758 s each on 16 vCPUs (AMD EPYC).", "HSE06 levels in VASP, 4 runs (98 to 102 atoms): 152 to 302 s each on 16 vCPUs (AMD EPYC, Intel Xeon).", "r²SCAN optical spectrum in VASP, 4 runs (98 to 102 atoms): 581 to 831 s each on 16 vCPUs (AMD EPYC, Intel Xeon).", "r²SCAN response to a field in VASP, with no result: 105 s on 16 vCPUs (AMD EPYC)."]}